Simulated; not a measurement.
{"formula": "La3Pd4As4", "space_group": "Immm", "property": "Bader charges", "method": {"name": "r²SCAN, with Bader's analysis of the density", "program": "our DFT code", "known_error": "In our tests on over 100 crystals, our DFT code's and VASP's mean charges of an element differed by 0.01 e in the median, and by about 0.3 e at most, in perchlorates, where our DFT code's match a calculation with all the electrons."}, "notes": ["Sites are numbered by element in the order of the structure's list, and are given only where an element's atoms differ by 0.05 e or more.", "A Bader charge is not an oxidation state: in a salt it's usually smaller, and in an alloy it also counts how the atoms share the space.", "Our own script averages the atoms' charges, and gives any maximum of the density on a bond between two like atoms of a non-metal or metalloid to those atoms.", "Electrons between the atoms, as in an electride, count as an atom's unless the density has a maximum there."], "values": {"mean_charges_e": {"La": 1.62, "Pd": -0.54, "As": -0.68}, "charges_of_unlike_sites_e": {"Pd1": -0.35, "Pd2": -0.72, "As1": -0.78, "As2": -0.58}, "mean_basin_volumes_Å3": {"La": 21.9, "Pd": 20.3, "As": 21.8}}, "structure": {"cell": {"a": 4.243, "b": 4.354, "c": 25.323}, "sites": [["La", "2a", 0, 0, 0], ["La", "4j", 0.5, 0, 0.3482], ["Pd", "4i", 0, 0, 0.2519], ["Pd", "4j", 0.5, 0, 0.0949], ["As", "4i", 0, 0, 0.4493], ["As", "4j", 0.5, 0, 0.1929]], "relaxed_in": "r²SCAN", "starting_structure": "a calculated one from the Alexandria database"}, "ground_state": {"method": "r²SCAN", "program": "our DFT code", "energy_above_hull_meV_per_atom": 35, "magnetic_order": "none"}, "run_times": {"this_property": ["Our DFT code, r²SCAN single point with Bader charges (11 atoms, 400 k-points): 53 s on 4 vCPUs (AMD EPYC)."]}}